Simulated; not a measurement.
{"formula": "C15H14Cl2FNO3", "space_group": "P-1", "property": "band gap", "method": {"name": "HSE06, without phonons or spin–orbit coupling, but for the values that name the coupling", "program": "dft", "known_error": "In our tests on crystals of molecules or rare-gas atoms, HSE06's gap was 2 to 4.6 eV narrower than our G₀W₀'s and 3.8 narrower than one measured band gap, though 0.3 above one edge of absorption."}, "notes": ["HSE06's band edges were sought on its k-mesh, at points where the ground state's bands lie at or near their edges, and where its own levels pointed to a narrower gap. So a place that symmetry doesn't fix is usually taken from those bands, and is only rough.", "Coordinates of k are in the reciprocal axes of the conventional cell."], "structure": {"cell": {"a": 8.572, "b": 9.806, "c": 9.722, "alpha": 112.24, "beta": 97.8, "gamma": 95.61}, "sites": [["C", "2i", 0.0503, 0.0868, 0.2003], ["C", "2i", 0.0794, 0.4584, 0.7784], ["C", "2i", 0.1095, 0.6124, 0.8409], ["C", "2i", 0.1182, 0.3766, 0.6394], ["C", "2i", 0.1224, 0.9603, 0.8488], ["C", "2i", 0.1848, 0.4511, 0.5599], ["C", "2i", 0.1771, 0.6889, 0.763], ["C", "2i", 0.183, 0.1131, 0.9046], ["C", "2i", 0.2137, 0.6062, 0.6231], ["C", "2i", 0.23, 0.8552, 0.8386], ["C", "2i", 0.2999, 0.018, 0.2583], ["C", "2i", 0.2965, 0.4421, 0.1081], ["C", "2i", 0.3651, 0.8781, 0.248], ["C", "2i", 0.3881, 0.3322, 0.0133], ["C", "2i", 0.4534, 0.4191, 0.1784], ["H", "2i", 0.0791, 0.6727, 0.9499], ["H", "2i", 0.1006, 0.1893, 0.9019], ["H", "2i", 0.1921, 0.3976, 0.1381], ["H", "2i", 0.2123, 0.3884, 0.4502], ["H", "2i", 0.2889, 0.5432, 0.0889], ["H", "2i", 0.3054, 0.824, 0.3107], ["H", "2i", 0.3224, 0.1019, 0.3743], ["H", "2i", 0.3482, 0.7994, 0.1302], ["H", "2i", 0.3502, 0.0681, 0.188], ["H", "2i", 0.4135, 0.1068, 0.9682], ["H", "2i", 0.447, 0.3614, 0.9338], ["H", "2i", 0.4482, 0.358, 0.2503], ["H", "2i", 0.4423, 0.4963, 0.7905], ["H", "2i", 0.4929, 0.9059, 0.2948], ["O", "2i", 0.1209, 0.2121, 0.2314], ["O", "2i", 0.1287, 0.976, 0.2066], ["O", "2i", 0.3757, 0.8955, 0.8884], ["N", "2i", 0.3327, 0.1751, 0.9611], ["Cl", "2i", 0.0855, 0.1842, 0.5709], ["Cl", "2i", 0.3012, 0.6965, 0.5228], ["F", "2i", 0.0098, 0.3856, 0.8522]], "relaxed_in": "r²SCAN+rVV10", "starting_structure": "a measured one from the Crystallography Open Database"}, "values": {"band_gap_eV": 4.28, "gap_type": "indirect", "valence_top_at": "zone-boundary point k = (0.5, −0.5, 0)", "conduction_bottom_at": "zone-boundary point k = (0, 0.5, 0)", "least_direct_gap_eV": 4.33, "least_direct_gap_at": "near k = (0.33, −0.58, 0.17)", "band_gap_with_spin_orbit_eV": 4.28}, "ground_state": {"method": "r²SCAN+rVV10", "program": "dft", "energy_above_hull_meV_per_atom": 298, "band_gap_eV": 3.44, "magnetic_order": "none"}, "notes_on_the_results": {"notes": ["Spin–orbit coupling doesn't change the gap in r²SCAN on this structure, and so is taken not to change HSE06's.", "The remaining notes are on the crystal's structure and ground state.", "Its volume ends 5% smaller than in the measured structure from which it began. The calculation leaves out thermal and zero-point expansion."]}, "run_times": {"this_property": ["HSE06 single point with band energies (72 atoms, 8 k-points, bands at 5 k-points): 20 s on 32 vCPUs (AMD EPYC).", "r²SCAN single point, 2 runs (72 atoms): 6 s (18 k-points) and 15 s (60 k-points) on 16 vCPUs (AMD EPYC).", "r²SCAN single point with band energies, 2 runs (72 atoms, 18 k-points): 12 s (bands at 30 k-points) and 21 s (bands at 70 k-points) on 16 vCPUs (AMD EPYC).", "r²SCAN+SOC single point with band energies (72 atoms, 18 k-points, with a search for the band edges over many further k-points): 23 s on 16 vCPUs (AMD EPYC).", "Together these used 31 vCPU-minutes.", "Of these, the runs added for a study of the band edges with spin–orbit coupling (methods run: r²SCAN, r²SCAN+SOC) used 21 vCPU-minutes.", "A calculation may also rest on runs that weren't added for it."]}}